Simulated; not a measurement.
{"formula": "Bi2HgPuO8", "space_group": "Cmmm", "property": "relaxed structure and formation energy", "method": {"name": "r²SCAN", "program": "dft", "known_error": "On compounds of Pa to Cm in our tests, with or without rVV10, it missed over 50 measured formation enthalpies by 0.07 to 0.08 eV per atom and 147 volumes by 2.2% on average."}, "notes": ["A learned potential took the relaxation's first steps, and DFT finished it. No distortion of lower symmetry was looked for, except any that an order of spins or orbitals brings, so the crystal may be unstable against one.", "The values with spin–orbit coupling rest on a further run, with no atom moved and the spins started along c. All the others leave it out. With Pa to Cm we haven't tested the coupling's effect on the formation energy against measurement, and it can differ much between functionals and between programs.", "The hull is built from a list of measured and predicted phases of these elements, in the same method. Most of those were relaxed by a learned potential and then loosely by DFT, which in a few left the potential's cell as it was.", "In our tests the cohesive energies of Th to Cm missed by up to 1 eV per atom.", "Without spin–orbit coupling, which lowers free atoms of Tl, Pb, Bi and Po, the cohesive energy is too high.", "The density takes Pu's mass number as 244.", "The states at the Fermi level are averaged over about 0.1 eV.", "A label such as O1 counts that element's sites, in the structure's order.", "Our list of phases has no other structure of this formula, so none was compared.", "A partly filled 5f shell has several states in r²SCAN, and a calculation can end in one that is up to 0.1 eV per atom above the lowest, with another gap and another ranking of the magnetic orders.", "The moments on plutonium are the spins alone, without the orbital moment, which opposes the spin and is usually as large or larger. The real moments on plutonium, and their order, may be quite different, or they may vanish.", "Plutonium has no stable isotope, so this crystal is radioactive.", "r²SCAN can give a metal moments that are too large, or that the real one lacks, and can choose the wrong order."], "caution": "Some of these results are doubtful; see the notes after them.", "values": {"formation_energy_eV_per_atom": -1.436, "energy_above_hull_meV_per_atom": 86, "cohesive_energy_eV_per_atom": 4.02, "band_gap_eV": 0.0, "states_at_fermi_level_per_eV_per_atom": 0.12, "unenhanced_sommerfeld_coefficient_mJ_per_K2_per_mol_of_atoms": 0.29, "density_g_per_cm3": 9.04, "volume_Å3_per_atom": 15.17, "magnetic_order": "antiferromagnetic", "kind_of_order_is_decided_in_this_method": true, "net_moment_μB_per_formula_unit": 0.0, "formation_energy_with_spin_orbit_eV_per_atom": -1.401, "band_gap_with_spin_orbit_eV": 0.0, "states_at_fermi_level_with_spin_orbit_per_eV_per_atom": 0.12, "dimensions_of_bonding": 3, "is_polar": false, "nearest_neighbours_Å": {"Pu–O": 1.97, "Hg–O": 2.08, "Bi–O": 2.29}, "neighbours": {"Bi": "6 O at 2.29 Å [BiO₆ octahedron, angles 73 to 106°]", "Hg": "6 O (2 at 2.08 and 4 at 2.60 Å, the nearest two 180° apart)", "Pu": "6 O (4 at 1.97 and 2 at 2.08 Å) [PuO₆ octahedron, angles 86 to 94°]", "O1": "1 Hg at 2.08 Å and 2 Bi at 2.29 Å", "O2": "1 Pu at 2.08 Å and 2 Bi at 2.29 Å", "O3": "1 Pu at 1.97 Å, 1 Bi at 2.29 Å and 1 Hg at 2.60 Å"}, "shortest_distances_of_other_pairs_Å": {"Bi–Bi": 3.66, "Hg–Pu": 3.67, "Bi–Hg": 3.9, "Bi–Pu": 3.91}, "lowest_mixture_of_other_formulas": [{"formula": "Bi2PuO6", "space_group": "Pca2_1", "share_of_atoms": 0.75, "formation_energy_eV_per_atom": -1.937, "structure_is_by_analogy": true}, {"formula": "HgO", "space_group": "Pnma", "share_of_atoms": 0.167, "formation_energy_eV_per_atom": -0.403, "structure_is_from": "the Materials Project"}, {"formula": "O2", "space_group": "C2/m", "share_of_atoms": 0.083, "formation_energy_eV_per_atom": -0.028, "structure_is_from": "the Materials Project"}], "energy_above_that_mixture_meV_per_atom": 86}, "structure": {"cell": {"a": 6.895, "b": 7.2, "c": 7.334}, "sites": [["Bi", "4k", 0, 0, 0.2494], ["Hg", "2b", 0.5, 0, 0], ["Pu", "2c", 0.5, 0, 0.5], ["O", "4g", 0.199, 0, 0], ["O", "4h", 0.1982, 0, 0.5], ["O", "8n", 0, 0.3129, 0.3037]], "relaxed_in": "r²SCAN", "before_relaxation": {"source": "a calculated one from the Alexandria database", "space_group": "Cmmm", "cell": {"a": 7.026, "b": 7.317, "c": 7.348}, "sites": [["Bi", "4k", 0, 0, 0.2502], ["Hg", "2b", 0.5, 0, 0], ["Pu", "2c", 0.5, 0, 0.5], ["O", "4g", 0.1978, 0, 0], ["O", "4h", 0.2013, 0, 0.5], ["O", "8n", 0, 0.3127, 0.3035]]}}, "notes_on_the_results": {"notes": ["Through its 6 O, Bi shares edges with 2 Bi, and corners with 4 Hg and 4 Pu. Through its 6 O, Hg shares edges with 2 Pu, and corners with 8 Bi. Through its 6 O, Pu shares edges with 2 Hg, and corners with 8 Bi.", "The formation energy is relative to rhombohedral Bi, solid Hg, distorted δ-Pu (not its usual form, antiferromagnetic in r²SCAN, unlike the real metal) and O₂ molecules.", "r²SCAN puts the filled 5f levels of plutonium too high and the empty ones too low, which can close a gap. Such salts are usually insulators, so the real crystal may well have a gap."]}, "run_times": {"relaxation_and_ground_state": ["The learned potential PET-OMat, first guess at the structure, which DFT may not use (12 atoms): 9 s on 4 vCPUs (AMD EPYC).", "r²SCAN single point, 7 runs: from 13 s (12 atoms, 108 k-points, light settings) to 44 s (12 atoms, 128 k-points, spin-polarised, light settings) on 4 vCPUs (Intel Xeon), summing to 4.0 min.", "r²SCAN single point, 13 runs (spin-polarised): from 16 s (24 atoms, 50 k-points, light settings) to 69 s (24 atoms, 64 k-points, light settings) on 16 vCPUs (Intel Xeon), summing to 8.9 min.", "r²SCAN relaxation, 2 runs (spin-polarised): 68 s (24 atoms, 120 k-points, 3 steps) and 1.9 min (12 atoms, 216 k-points, 7 steps) on 16 vCPUs (Intel Xeon).", "r²SCAN single point with band energies (24 atoms, 245 k-points, bands at 115 k-points, spin-polarised): 1.8 min on 16 vCPUs (Intel Xeon).", "r²SCAN single point with density of states (24 atoms, 48 k-points, 384-point k-mesh for the density of states, spin-polarised): 41 s on 16 vCPUs (Intel Xeon).", "r²SCAN+SOC single point with density of states (24 atoms, 48 k-points, 384-point k-mesh for the density of states): 13 min on 16 vCPUs (Intel Xeon).", "Together these used 7.5 vCPU-hours."]}}